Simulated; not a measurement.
{"formula": "Y2Se2S", "space_group": "C2/m", "property": "refractive index and optical absorption", "method": {"name": "r²SCAN+rVV10 by independent particles, moved to HSE06's gap, without excitons, local fields, phonons or spin–orbit coupling", "program": "dft", "known_error": "In our tests on 54 crystals with direct gaps over 1.2 eV, it missed the refractive index measured below the gap by 3% on average, while Abbe numbers were about a quarter too high, and absorption near the edge was often only half the measured."}, "notes": ["The onsets share the error of HSE06's gap. In our tests on 150 semiconductors to which it gave 1 to 4 eV, HSE06 missed the measured gap by 0.3 eV on average, and was up to about 1 eV too narrow in ionic ones.", "Coordinates of k are in the reciprocal axes of the conventional cell.", "The remaining notes are on the crystal's structure and ground state.", "The gap in r²SCAN+rVV10 is typically 20 to 30% too narrow, by our tests."], "caution": "Some of these results are doubtful; see the notes after them.", "values": {"refractive_index_at_long_wavelengths": 2.45, "electronic_permittivity": 6.0, "refractive_index_at_589_nm": 2.65, "refractive_index_at_589_nm_by_polarisation": {"nearly perpendicular to the ab plane": 2.6, "at 8° from a": 2.65, "along b": 2.69}, "birefringence_at_long_wavelengths": 0.038, "birefringence_at_589_nm": 0.083, "abbe_number": null, "onset_of_direct_absorption_at_1_per_μm_eV": 2.79, "onset_above_band_gap_eV": 0.55, "onset_of_direct_absorption_at_10_per_μm_eV": 3.18, "direct_absorption_at_589_nm_per_μm": 0, "efficiency_of_an_ideal_solar_cell_0.5_μm_thick_by_direct_absorption_percent": 7.0}, "structure": {"cell": {"a": 12.86, "b": 5.709, "c": 8.277, "beta": 112.2}, "sites": [["Y", "4i", 0.0141, 0, 0.2811], ["Y", "4i", 0.3268, 0, 0.9033], ["Se", "4i", 0.1648, 0, 0.0754], ["Se", "4i", 0.4904, 0, 0.7583], ["S", "4i", 0.1523, 0, 0.6073]], "relaxed_in": "r²SCAN+rVV10", "starting_structure": "a calculated one from the Alexandria database"}, "ground_state": {"method": "r²SCAN+rVV10", "program": "dft", "energy_above_hull_meV_per_atom": 73, "magnetic_order": "none"}, "notes_on_the_results": {"notes": ["Every transition is moved up by 0.49 eV, which makes the least direct gap 2.57 eV, as in HSE06. The band gap in HSE06 is 2.24 eV, and without phonons nothing is absorbed between the two.", "The transition across r²SCAN+rVV10's least direct gap, at the zone-boundary point k = (1, 0, 0), is forbidden or nearly so: its Kane energy 2|p|²/m is under 0.01 eV. The first transition at that point whose mean Kane energy is 1 eV or more lies 0.40 eV higher.", "Some polarisation reaches 1 per μm at 2.60 eV, and at 2.94 eV all of them do, a spread of 0.34 eV. The first polarisation lies along b and the last at 43° from c, 90° apart.", "Up to 10 eV, the mean ε₂, smoothed by 0.1 eV, has peaks of 7.8 at 4.4 eV and 7.6 at 7.1 eV.", "The mean index rises by 0.2115 from 656 to 486 nm, for an Abbe number of 7.8, which doesn't count, since the crystal absorbs at or near those wavelengths.", "Sunlight (AM1.5G) offers 9.9 mA/cm² above the band gap of 2.24 eV, of which a film 500 nm thick on a mirror, with no reflection at its front, absorbs 4.0 by direct transitions. With only the radiative loss of a perfect absorber with that gap, a film's efficiency would be 7.0%. With so indirect a gap a real film also absorbs with a phonon's help, as silicon does, and could be far more efficient.", "Spin–orbit coupling, which is left out, narrows the band gap by 0.07 eV, and may move the onsets by as much.", "The remaining notes are on the crystal's structure and ground state.", "The crystal lies 73 meV per atom above another structure of this formula, one built by analogy with a form of Sm₂Se₂S, in space group Cmcm."]}, "run_times": {"this_property": ["HSE06 single point with band energies (10 atoms, 36 k-points, bands at 4 k-points): 14 s on 16 vCPUs (AMD EPYC).", "r²SCAN+rVV10 single point with independent-particle optics (10 atoms, 60 k-points, 131 bands, k·p interpolation between the k-points): 83 s on 4 vCPUs (AMD EPYC).", "r²SCAN+rVV10 single point with independent-particle optics (10 atoms, 60 k-points, 1 k-point for the optics, 39 empty bands): 44 s on 4 vCPUs (AMD EPYC).", "Together these used 12 vCPU-minutes."]}}